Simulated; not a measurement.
{"formula": "Nd3NiAlS7", "space_group": "P6_3", "property": "surface energy and band edges", "of": {"face": "(0 0 0 1)", "terminations": ["S (out of 4 S), with 3 Nd at 1.35 Å beneath it as cut", "Al, with Ni at 0.63 Å, 3 S (out of 4 S) at 0.90 Å and 3 S at 2.11 Å beneath it as cut"]}, "method": {"name": "r²SCAN on a slab", "program": "our DFT code"}, "notes": ["The cut isn't flat, but goes round some atoms.", "The cut breaks 7.1 Nd–S (2.89 to 3.08 Å), 3.6 Ni–S (2.53 Å) and 2.4 Al–S (2.22 Å) bonds per nm², for the two new faces together.", "The slab's two sides differ, so its energy and stress are their means, and any pair of numbers is in the order of the terminations.", "The slab is bare and stoichiometric. A learned potential (PET-OMat) chose its cut.", "The remaining notes are on the crystal's structure and ground state.", "Nd is calculated as trivalent, with its 4f electrons held in the core, so their moment and levels are left out. Its PAW file is pslibrary's, regenerated with an added f projector that was set by agreement with VASP.", "r²SCAN can choose the wrong magnetic order, or give one to a crystal that really has none."], "caution": "Some of these results are doubtful; see the notes after them.", "values": {"mean_surface_energy_J_per_m2": null, "ionisation_energy_eV": null, "electron_affinity_eV": null}, "structure": {"cell": {"a": 9.877, "c": 6.203}, "sites": [["Nd", "6c", 0.1538, 0.3759, 0], ["Ni", "2a", 0, 0, 0.3219], ["Al", "2b", "1/3", "2/3", 0.4237], ["S", "2b", "1/3", "2/3", 0.7821], ["S", "6c", 0.0952, 0.2264, 0.5834], ["S", "6c", 0.0943, 0.5709, 0.2787]], "relaxed_in": "r²SCAN", "starting_structure": "a calculated one from the Materials Project", "slab": {"atoms": 72, "thickness_A": 18.6, "surface_cell": {"a": 9.88, "b": 9.88, "gamma": 120.0}}}, "ground_state": {"method": "r²SCAN", "program": "our DFT code", "energy_above_hull_meV_per_atom": 0, "magnetic_order_without_4f_moments": "antiferromagnetic"}, "notes_on_the_results": {"notes": ["Those differ slightly, which adds to the error of any difference between the runs, and can by itself fail a check.", "As cut, the slab has an electric field inside, from a polar cut or from charge that passes between its sides, and it wasn't relaxed. Another termination of this face needn't have one. Such a field tilts a slab's levels, and makes its energy depend on its thickness. So its figures are unreliable, and none is given as a value.", "The remaining notes are on the crystal's structure and ground state.", "Without a U, the gap in r²SCAN of a compound with moments on an open d shell can be several times too narrow."], "on_the_method": {"known_error": "None applies, since it gives no value."}}, "run_times": {"this_property": ["The learned potential PET-OMat, first guess at the structure, which DFT may not use (24 atoms): 9 s on 4 vCPUs (Intel Xeon).", "The learned potential PET-OMat, screening and relaxations of candidate slabs, 5 runs: from 64 s (at most 96 atoms, 1 face) to 10 min (at most 96 atoms, 13 faces) on 16 vCPUs (AMD EPYC), summing to 20 min.", "Our DFT code, r²SCAN relaxation in a fixed cell, 4 runs (spin-polarised, cell with vacuum): from 71 s (48 atoms, 6 k-points, 6 steps) to 3.8 min (72 atoms, 12 k-points, 6 steps) on 16 vCPUs (AMD EPYC), summing to 9.4 min.", "Our DFT code, r²SCAN single point, 23 runs (spin-polarised): from 15 s (24 atoms, 36 k-points) to 22 min (96 atoms, 30 k-points, cell with vacuum) on 16 vCPUs (AMD EPYC), summing to 88 min.", "Our DFT code, r²SCAN single point (120 atoms, 25 k-points, spin-polarised, cell with vacuum): 13 min on 32 vCPUs (AMD EPYC).", "Our DFT code, r²SCAN single point with band energies, 3 runs (spin-polarised): from 16 s (24 atoms, 36 k-points, bands at 1 k-point) to 4.3 min (72 atoms, 36 k-points, bands at 6 k-points, cell with vacuum) on 16 vCPUs (AMD EPYC), summing to 8.6 min.", "Our DFT code, HSE06 single point with band energies (24 atoms, 36 k-points, bands at 2 k-points, spin-polarised): 17 min on 16 vCPUs (AMD EPYC).", "Our DFT code, HSE06 single point, unfinished (48 atoms, 6 k-points, spin-polarised, cell with vacuum): 6.7 h on 16 vCPUs (AMD EPYC).", "Our DFT code, HSE06 single point, unfinished (48 atoms, 9 k-points, spin-polarised, cell with vacuum): 5.0 h on 32 vCPUs (AMD EPYC).", "Our DFT code, r²SCAN single point, 2 runs (72 atoms, spin-polarised, cell with vacuum): 6.6 min (9 k-points) and 18 min (36 k-points) on 16 vCPUs (AMD EPYC).", "Our DFT code, r²SCAN relaxation in a fixed cell, 2 runs (spin-polarised, cell with vacuum): 11 min (48 atoms, 4 k-points, 6 steps) and 30 min (72 atoms, 9 k-points, 9 steps) on 16 vCPUs (AMD EPYC).", "Together these used 329 vCPU-hours.", "These runs were for 8 cuts of its faces together."]}}